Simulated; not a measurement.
{"what": "Modifying a surface, as before an etch: added HCl, on a rearranged form of hydroxylated α-Al₂O₃(1-102), with terminal OH and bridging OH", "coverage": "8 HCl molecules in the cell, which is 6.6 per nm², or 8/5 for each (1×1) cell of the unreconstructed face", "series": "The coverage changes, through 1, 2, 4, 6 and 8 in the cell.", "method": "Plane-wave PAW DFT in our DFT code, with a smooth cutoff centred on 570 eV, a Γ-centred 2×2 mesh, a dipole correction, and Gaussian smearing of 0.02 eV, extrapolated to zero. Slabs and gases were relaxed in r²SCAN+rVV10. RPBE, rev-vdW-DF2 and HSE06 are single points on the r²SCAN+rVV10 structures and lattice, and of those only rev-vdW-DF2 has dispersion. The cell keeps the untreated lattice, so a modified layer can be strained. Energies have no zero-point, thermal or spin–orbit terms, and none is a barrier. Each slab's energy had a search for lower electronic states, spin-polarised ones included (a lighter one in HSE06). Each gas is the lowest of a few shapes, in each functional's own lowest spin, which needn't be the measured ground state.", "starting_surface": "Al₆₀H₂₀O₁₀₀, over 121.7 Å². The slab was cut from the bulk crystal, with 3 layers of five planes, of which the lowest is held. Water was split on it, at places that were sought with the learned potential PET-MAD and ranked in r²SCAN+rVV10. Its back has the same ending, which is held too. All that, and any count in its name, describes the surface as it was first made. A further search with nothing added, on learned potentials and then in DFT, found a rearranged form, which is the start here. Its energy against the first, in eV a cell, is -0.35 in r²SCAN+rVV10, +0.01 in RPBE and -0.27 in rev-vdW-DF2. Back bonds broken: none. New ones: none. It has 4 fewer OH and 2 more H₂O. A real surface needn't have this form.", "search": "Basin hopping with short anneals, on the learned potentials PET-MAD-XS and PET-MAD-S (1.6), which have no spin, tried 11,993 structures, with the added atoms on the surface, in its bonds and beneath it. From the lowest, 400 more were tried on another learned potential. The lowest from a search that began on the surface as it was first made was a start and a candidate too. The lowest structures at a neighbouring coverage (after a further search) and with other added elements were also tried here, first on a learned potential. The surface's own atoms could move, but none was added or lost. A structure didn't count if a molecule had come off (but for a hydride that hydrogen bonds hold), if two like added atoms had bonded, if one lay among the held atoms, or if it stood over 6 Å above the starting top. DFT calculated 21 of them and relaxed 15, with PET-MAD-S choosing the optimiser's steps. The lowest in this cell needn't be the real surface's form, nor one that it can reach.", "known_errors": "This surface's values haven't been checked against measurements. On elemental metals, r²SCAN+rVV10 overbound 14 measured adatoms by a mean 12% of their bonds (0.41 eV), and RPBE erred by 5%. Against nine measured enthalpies of reactions among main-group gases, the bare electronic energies were off by a mean 2% (0.16 eV) in r²SCAN+rVV10, 8% in RPBE, 5% in rev-vdW-DF2 and 2% in HSE06. Against four of tungsten's fluorides, which also lack spin–orbit coupling, r²SCAN+rVV10 overbound by a mean 7% (0.9 eV). Removal energies haven't been checked against measurements, and aren't etch rates. They can jump by several eV between coverages, with how well the hole heals. Of about 1,600 whose remaining atoms another calculation also reached, a fifth were over 10% lower with the rest in its lowest known form. RPBE's removal energies can be far below the others'. In one test each on Si, TiN and HfO₂, relaxing the slabs in RPBE at its own volume raised them by 1, 5 and 19% (up to 0.65 eV), which closed under a fifth of that difference. A second search, twice as hard and from another seed, ended over 0.05 eV a cell above or below the first in 3 of 78 plain overlayers, and in 33 of 76 rebuilt layers. Those 33 differed by a median 3% of the mean reaction energy (0.04 eV), and four by over 10%. On the same structures and one k-point, VASP differed from our DFT code by a mean 0.7% in both 173 reaction energies (0.01 eV) and 100 removal energies (0.03 eV). Lower structures can still have been missed. A rebuilt layer's shift of levels depends on the structure that its search ended in, which all the methods share. In 76 such layers a second search moved it by a mean 22% (0.24 eV) in r²SCAN+rVV10, and by up to 2 eV, with a change of sign. It moved 78 plain overlayers' shifts by a mean 4%, and seven of those by 0.05 to 0.5 eV.", "lowest_structure_in_r²SCAN+rVV10": "Back bonds broken in the cell: 5. Added atoms that lie beneath a neighbour, other than H on N, O or a halogen: 0. Atoms other than H, N, O, S and halogens that lie over 1.2 Å from the starting places that they best match: 1 Al (up to 4.5 Å; 1 lifted by over 1.5 Å, and at most 3.0). Still whole: 1 of the 8 HCl. New bonds to the starting surface's terminal groups aren't counted, though those can take part.", "reaction_energies_eV (negative is downhill)": [{"reaction": "HCl(g) → HCl(surface, split or whole)", "mean_from_the_starting_surface": {"r²SCAN+rVV10": -1.46, "RPBE": -0.77, "rev-vdW-DF2": -1.28, "HSE06": -1.16}, "methods_on_its_sign": "they agree", "mean_from_6_to_8_in_the_cell": {"r²SCAN+rVV10": -0.42, "RPBE": 0.16, "rev-vdW-DF2": -0.34, "HSE06": -0.12}}], "taking_off_an_atom": {"about": "The energy to take one atom of the surface into the gas, alone or with ligands from within 5 Å. PET-MAD-S ranked up to 12 unlike atoms that have enough within that reach, mostly with only their own and the nearest others, and DFT relaxed what the easiest of those left behind. That had no further search, so each value is an upper bound on its reaction's energy in this cell. A lone atom was taken from a modified site. Bonds and moves are net changes, since a like atom can drop into the hole. Only these products were tried.", "from_this_surface": [{"leaves_as": "AlCl₃(g)", "its_unpaired_electrons_in_r²SCAN+rVV10": 0, "energy_eV": {"r²SCAN+rVV10": 3.66, "RPBE": 1.47, "rev-vdW-DF2": 3.38, "HSE06": 2.55}, "methods_on_the_sign": "they agree", "bonds_cut": {"Al–O": 5, "Al–Cl": 1, "Cl–H": 1}, "net_bonds_gained_by_the_rest": {"O–H": 1}, "its_ligands": "It had 1 of its 3 ligands, and took 2 from other atoms.", "atoms_tried": 7, "largest_move_of_the_rest_Å": 3.14, "with_the_rest_in_its_lowest_known_form": {"about": "Another calculation reached a lower structure of the remaining atoms, by taking AlCl₃ off the surface with added HCl (8 in the cell), in another structure of that surface. Getting there from this one may take several hops, which weren't calculated.", "energy_eV": {"r²SCAN+rVV10": 2.6, "RPBE": 1.21, "rev-vdW-DF2": 2.42, "HSE06": 1.82}}}, {"leaves_as": "H₂O(g)", "its_unpaired_electrons_in_r²SCAN+rVV10": 0, "energy_eV": {"r²SCAN+rVV10": 1.88, "RPBE": 1.33, "rev-vdW-DF2": 1.7, "HSE06": 1.68}, "methods_on_the_sign": "they agree", "bonds_cut": {"Al–O": 1}, "net_bonds_gained_by_the_rest": {"Al–Cl": 1}, "its_ligands": "It had 2 of its 2 ligands already.", "atoms_tried": 12, "largest_move_of_the_rest_Å": 2.36, "with_the_rest_in_its_lowest_known_form": {"about": "Another calculation reached a lower structure of the remaining atoms, by taking H₂O off the surface with added HCl (8 in the cell), in another structure of that surface. Getting there from this one may take several hops, which weren't calculated.", "energy_eV": {"r²SCAN+rVV10": 1.22, "RPBE": 0.72, "rev-vdW-DF2": 1.22, "HSE06": 0.87}}}]}, "the_modified_layer": {"about": "All in r²SCAN+rVV10, as means over each group. For the surface's own atoms, two numbers are the values before and after the modification. Bonds are judged by distance. A back bond joins two of the starting surface's atoms, other than H and terminal groups, and counts as broken once it's 25% longer or another atom has gone into it. ICOHP (more negative for a stronger covalent bond, and not a bond energy) and the bond order ICOBI come from our DFT code's own, still provisional projection, and compare only between bonds of the same elements. Bader's charges are left out where their basins are in doubt. Löwdin's depend on the projection, and show only trends.", "added_atoms": [{"atoms": "6 Cl, bonded to 1 Al", "height_over_those_Å": 1.73, "Bader_charge_e": -0.8, "Löwdin_charge_e": -0.32, "Cl–Al": {"length_Å": 2.202, "range_Å": [2.09, 2.27], "ICOHP_eV": -6.41, "ICOBI": 0.72}}, {"atoms": "1 Cl, held by hydrogen bonds alone", "Bader_charge_e": -0.7, "Löwdin_charge_e": -0.48}, {"atoms": "1 Cl, bonded to 1 H", "height_over_those_Å": 0.59, "Bader_charge_e": -0.35, "Löwdin_charge_e": -0.17, "Cl–H": {"length_Å": 1.301, "ICOHP_eV": -7.66, "ICOBI": 0.86}}, {"atoms": "7 H, bonded to 1 O", "height_over_those_Å": 0.7, "Bader_charge_e": 0.63, "Löwdin_charge_e": 0.4, "H–O": {"length_Å": 0.979, "ICOHP_eV": -8.9, "ICOBI": 0.73}}, {"atoms": "1 H, bonded to 1 Cl", "height_over_those_Å": -0.59, "Bader_charge_e": 0.35, "Löwdin_charge_e": 0.25, "H–Cl": {"length_Å": 1.301, "ICOHP_eV": -7.66, "ICOBI": 0.86}}], "lowest_and_highest_added_atom_over_the_starting_top_Å": [-2.67, 1.96], "mean_distance_to_the_nearest_like_added_atom_Å": {"H": 2.72, "Cl": 3.43}, "the_surface's_atoms": [{"atoms": "4 Al, bonded to 1 Cl of the added atoms", "rise_Å": 0.22, "Bader_charge_e": [2.58, 2.58], "change_of_Löwdin_charge_e": -0.17, "back_bonds_an_atom": {"before": 5.0, "kept": 5.0}, "kept_back_bonds": {"to": "O", "length_Å": [1.861, 1.925], "ICOHP_eV": [-5.12, -4.41], "ICOBI": [0.462, 0.382]}}, {"atoms": "1 lifted Al, bonded to 2 Cl of the added atoms", "rise_Å": 2.99, "Bader_charge_e": [2.58, 2.53], "change_of_Löwdin_charge_e": -0.24, "back_bonds_an_atom": {"before": 5.0, "kept": 0.0, "broken": 5.0}}, {"atoms": "7 O, bonded to 1 H of the added atoms", "rise_Å": 0.03, "Bader_charge_e": [-1.66, -1.5], "change_of_Löwdin_charge_e": 0.14, "back_bonds_an_atom": {"before": 2.7, "kept": 2.4, "broken": 0.3}, "kept_back_bonds": {"to": "Al", "length_Å": [1.863, 1.945], "ICOHP_eV": [-5.32, -4.24], "ICOBI": [0.474, 0.351]}}], "broken_back_bonds_in_the_cell": 5, "held_by_hydrogen_bonds_alone": {"Cl⁻": 1, "HCl": 1}}, "levels_eV": {"about": "The edges are the highest filled and lowest empty levels on the mesh, from the vacuum over the top face. The whole slab's are often states of its untreated back, so the upper half's take only levels with a third or more of their weight above about the starting slab's middle, and can jump by 1 eV or more as a level crosses that share. They are a thin slab's, which may be surface states, and aren't the bulk's ionisation energy or electron affinity.", "edges": {"r²SCAN+rVV10": {"before": {"whole_slab": [-6.41, -1.4], "upper_half": [-6.41, -1.4]}, "after": {"whole_slab": [-8.05, -3.24], "upper_half": [-8.05, -2.0]}}, "HSE06": {"before": {"whole_slab": [-7.22, -1.23], "upper_half": [-7.22, -1.23]}, "after": {"whole_slab": [-8.65, -3.14], "upper_half": [-8.65, -1.77]}}}, "rise_of_the_vacuum_level_over_the_held_atoms'_potential": {"r²SCAN+rVV10": 1.93, "RPBE": 1.93, "rev-vdW-DF2": 1.81, "HSE06": 2.0}}, "other_structures": {"others_that_r²SCAN+rVV10_relaxed_to_within_0.01_to_0.2_eV_a_cell": 5, "some_with_other_sites_or_bonds (which needn't be the next lowest)": [{"r²SCAN+rVV10_energy_above_this_one_eV_a_cell": 0.73, "added_atoms": "7 H bonded to 1 O; 5 Cl bonded to 1 Al; 2 Cl held by hydrogen bonds alone; 1 Cl bonded to 1 H; 1 H bonded to 1 Cl. Broken bonds of the surface's own: 0."}]}, "structure": {"about": "Relaxed in r²SCAN+rVV10, in Cartesian Å, and without its 105 deepest atoms.", "cell": [[10.798, 0.0, 0.0], [0.674, 11.272, 0.0], [0.0, 0.0, 33.0]], "added": ["Cl 7.98 5.11 17.25", "Cl 1.34 1.50 16.95", "H 2.48 1.29 16.36", "Cl 5.82 7.81 16.14", "Cl 8.37 1.57 16.10", "H 0.40 0.67 15.10", "Cl 1.82 4.77 15.06", "Cl 8.80 9.72 15.01", "Cl 2.30 8.03 14.94", "Cl 3.93 0.42 14.94", "H 10.95 6.02 14.01", "H 4.15 7.06 13.97", "H 5.76 0.07 13.93", "H 10.62 9.10 13.92", "H 2.59 10.31 13.85", "H 5.02 9.84 12.62"], "others": ["Al 7.12 6.21 15.68", "H 9.71 2.71 15.32", "H 6.20 2.20 15.26", "H 9.66 0.40 15.15", "H 0.33 3.52 14.97", "H 8.65 7.78 14.89", "H 6.23 4.10 14.70", "O 10.49 0.19 14.62", "O 10.32 3.07 14.60", "O 8.39 6.88 14.59", "O 6.38 5.11 14.51", "O 5.94 2.70 14.48", "H 8.35 1.68 14.11", "H 6.32 8.45 13.93", "H 4.39 3.58 13.88", "H 8.12 4.53 13.85", "O 10.73 6.58 13.23", "O 6.38 0.21 13.18", "O 8.31 2.06 13.18", "O 4.15 4.20 13.16", "O 4.62 6.85 13.15", "O 8.76 4.68 13.13", "O 2.40 10.95 13.13", "O 11.18 9.20 13.12", "O 6.55 8.90 13.11", "O 2.16 2.42 13.09", "Al 2.28 4.26 12.92", "Al 1.53 7.70 12.88", "Al 8.08 9.93 12.87", "Al 3.19 1.00 12.87", "Al 6.45 2.14 12.85", "Al 5.65 5.43 12.84", "Al 8.87 6.62 12.83", "Al 9.86 3.17 12.82", "Al 11.36 11.10 12.80", "O 2.20 6.04 12.21", "O 9.56 10.85 12.19", "O 0.51 4.08 12.18", "O 8.84 8.33 12.17", "O 7.13 6.33 12.13", "O 10.58 1.55 12.13", "O 4.72 1.80 12.12", "O 6.41 3.82 12.10", "O 4.68 10.61 12.09", "O 2.84 8.53 12.02", "Al 3.77 7.03 11.47", "Al 6.86 8.05 11.42", "Al 1.34 2.35 11.41", "Al 0.43 5.76 11.39", "Al 8.76 1.24 11.37", "Al 10.31 9.10 11.36", "Al 2.86 10.17 11.36", "Al 7.88 4.63 11.35", "Al 4.55 3.52 11.34", "Al 5.50 0.16 11.34", "O 9.37 5.85 11.07", "O 4.78 5.41 11.06", "O 8.97 3.16 11.05", "O 7.23 9.96 11.05", "O 6.95 1.36 11.05", "O 0.99 10.37 11.05", "O 0.56 7.63 11.05", "O 2.37 0.85 11.04", "O 2.75 3.62 11.01", "O 5.19 8.06 10.90", "O 0.67 2.78 9.72", "O 7.69 7.75 9.71", "O 9.70 9.56 9.70", "O 9.45 0.97 9.69", "O 1.08 5.48 9.69", "O 7.28 5.06 9.69", "O 5.27 3.23 9.68", "O 4.86 0.55 9.68", "O 3.09 7.28 9.67", "O 3.52 9.99 9.66"]}, "run_times": ["r²SCAN+rVV10 relaxation of the starting surface in our DFT code, with other functionals' single points, 2 runs (180 atoms): 586 to 1,087 s each on 16 vCPUs (AMD EPYC, AMD EPYC 9755).", "r²SCAN+rVV10 relaxations of a gas in our DFT code, with other functionals' single points, 3 runs (2 to 4 atoms): 64 to 800 s each on 8 vCPUs (AMD EPYC).", "r²SCAN+rVV10 relaxations with the treatment undone, in our DFT code (180 atoms): 283 s on 16 vCPUs (AMD EPYC 9755).", "HSE06 single points in our DFT code, from r²SCAN+rVV10's states, 2 runs (180 to 196 atoms): 42 to 104 s each on one H100.", "basin hopping on the learned potentials PET-MAD-XS and PET-MAD-S (1.6), 3 runs (196 atoms): 8,118 to 12,969 s each on 16 vCPUs (AMD EPYC, Intel Xeon).", "random changes to structures, with no calculation, 2 runs: 13 to 17 s each on 4 vCPUs (AMD EPYC, Intel Xeon).", "relaxations with a learned potential, and not DFT, 4 runs (196 atoms): 4 to 47 s each on one shared H100.", "r²SCAN+rVV10 relaxations of a coverage's candidates in our DFT code, with other functionals' single points (196 atoms): 6,730 s on 16 vCPUs (AMD EPYC 9755).", "r²SCAN+rVV10 relaxations of the surfaces that products leave behind, in our DFT code, with other functionals' single points (193 atoms): 4,281 s on 16 vCPUs (AMD EPYC 9755)."]}